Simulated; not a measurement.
{"formula": "K2Th(AsO4)2", "space_group": "P2_1/c", "property": "electric field gradients and quadrupole couplings", "method": {"name": "r²SCAN", "program": "dft", "known_error": "In our tests on 74 crystals, 83 quadrupole couplings of various elements lay typically 10% from the measured ones, and within 25% four times in five, though small ones can be far off."}, "notes": ["The gradients are for atoms at rest. Vzz is the tensor's principal value of largest size. A coupling is the size of eQVzz/h, for the isotope's tabulated quadrupole moment Q (Stone, IAEA, INDC(NDS)-0833, 2021). A site's number counts its element's sites in the structure's order.", "Spin–orbit coupling is left out, which can move the gradients at and beside Th. In our tests it moved some heavy elements' by next to nothing, and Bi's in Bi₂Se₃ by over half.", "We haven't compared a gradient at Th with measurement, so the known error doesn't cover it.", "The remaining notes are on the crystal's structure and ground state.", "The gap in r²SCAN is typically 20 to 30% too narrow, by our tests."], "caution": "Some of these results are doubtful; see the notes after them.", "values": {"sites": {"K1": {"Vzz_1e21_V_per_m2": -3.18, "asymmetry": 0.47, "isotope": "39K", "quadrupole_coupling_size_MHz": 4.64, "highest_NQR_line_MHz": 2.4}, "K2": {"Vzz_1e21_V_per_m2": 2.81, "asymmetry": 0.64, "isotope": "39K", "quadrupole_coupling_size_MHz": 4.1, "highest_NQR_line_MHz": 2.19}, "Th": {"Vzz_1e21_V_per_m2": 29.1, "asymmetry": 0.96, "isotope": "229Th", "quadrupole_coupling_size_MHz": 2189, "highest_NQR_line_MHz": 583}, "As1": {"Vzz_1e21_V_per_m2": -1.67, "asymmetry": 0.66, "Vzz_axis": "at 44° to its shortest bond (to O)", "isotope": "75As", "quadrupole_coupling_size_MHz": 12.5, "highest_NQR_line_MHz": 6.69}, "As2": {"Vzz_1e21_V_per_m2": 2.23, "asymmetry": 0.93, "Vzz_axis": "at 59° to its shortest bond (to O)", "isotope": "75As", "quadrupole_coupling_size_MHz": 16.8, "highest_NQR_line_MHz": 9.52}, "O1": {"Vzz_1e21_V_per_m2": 12.6, "asymmetry": 0.09, "isotope": "17O", "quadrupole_coupling_size_MHz": 7.81, "highest_NQR_line_MHz": 2.34}, "O2": {"Vzz_1e21_V_per_m2": 11.5, "asymmetry": 0.11, "isotope": "17O", "quadrupole_coupling_size_MHz": 7.13, "highest_NQR_line_MHz": 2.13}, "O3": {"Vzz_1e21_V_per_m2": 12.4, "asymmetry": 0.18, "isotope": "17O", "quadrupole_coupling_size_MHz": 7.7, "highest_NQR_line_MHz": 2.3}, "O4": {"Vzz_1e21_V_per_m2": 11.8, "asymmetry": 0.19, "isotope": "17O", "quadrupole_coupling_size_MHz": 7.28, "highest_NQR_line_MHz": 2.17}, "O5": {"Vzz_1e21_V_per_m2": 11.2, "asymmetry": 0.23, "isotope": "17O", "quadrupole_coupling_size_MHz": 6.95, "highest_NQR_line_MHz": 2.06}, "O6": {"Vzz_1e21_V_per_m2": 12.4, "asymmetry": 0.06, "isotope": "17O", "quadrupole_coupling_size_MHz": 7.67, "highest_NQR_line_MHz": 2.3}, "O7": {"Vzz_1e21_V_per_m2": 11.4, "asymmetry": 0.07, "isotope": "17O", "quadrupole_coupling_size_MHz": 7.07, "highest_NQR_line_MHz": 2.12}, "O8": {"Vzz_1e21_V_per_m2": 12.7, "asymmetry": 0.18, "isotope": "17O", "quadrupole_coupling_size_MHz": 7.84, "highest_NQR_line_MHz": 2.34}}}, "structure": {"cell": {"a": 7.777, "b": 11.412, "c": 9.948, "beta": 116.39}, "sites": [["K", "4e", 0.1443, 0.1258, 0.0433], ["K", "4e", 0.3348, 0.1201, 0.4535], ["Th", "4e", 0.2559, 0.6364, 0.2805], ["As", "4e", 0.0639, 0.6387, 0.8538], ["As", "4e", 0.4664, 0.6324, 0.6409], ["O", "4e", 0.027, 0.0151, 0.7445], ["O", "4e", 0.0413, 0.2403, 0.2492], ["O", "4e", 0.0497, 0.6413, 0.0182], ["O", "4e", 0.2328, 0.6057, 0.5241], ["O", "4e", 0.292, 0.6568, 0.8792], ["O", "4e", 0.4261, 0.022, 0.7362], ["O", "4e", 0.4437, 0.139, 0.9863], ["O", "4e", 0.497, 0.7386, 0.2318]], "relaxed_in": "r²SCAN", "starting_structure": "a measured one from the Crystallography Open Database"}, "ground_state": {"method": "r²SCAN", "program": "dft", "energy_above_hull_meV_per_atom": 0, "magnetic_order": "none"}, "notes_on_the_results": {"notes": ["By Löwdin's projections, As1's p orbital along the axis of Vzz holds 0.67 electrons, and the two across it 0.68 each on average; As2's p orbital along the axis of Vzz holds 0.67 electrons, and the two across it 0.67 each on average. These counts move charge from anions to cations, so they compare only between sites with like neighbours, and to about 0.03 electron. In our tests an imbalance of under 0.2 electron followed the gradient poorly.", "Where the asymmetry is near 1, Vzz's sign and axis say little."]}, "run_times": {"this_property": ["r²SCAN single point with electric field gradients (52 atoms, 48 k-points): 28 s on 16 vCPUs (AMD EPYC).", "r²SCAN single point (52 atoms, 48 k-points): 57 s on 16 vCPUs (AMD EPYC).", "Together these used 23 vCPU-minutes."]}}